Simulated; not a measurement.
{"formula": "K2Cu3ZnF12", "space_group": "R-3m", "property": "magnetic ordering temperature, exchange couplings and magnons", "method": {"name": "r²SCAN linear response, with a classical Monte Carlo", "program": "The DFT code and UppASD 6.0.2", "known_error": "Our tests had too few crystals with such spins to give its error, but a weak ferromagnet's temperature can be over ten times too high."}, "notes": ["These values belong to the calculated collinear order, which may well not be the real one, and another order would have others.", "The spins are turned slightly, with all the electrons free to relax, and the energy is mapped on E = −Σ J e·e over pairs of unit vectors, so a positive J favours parallel spins.", "The response is on a k-mesh of 343 points, with 192 empty bands and a smearing of 0.1 eV.", "The Curie–Weiss temperature is much rougher than an ordering temperature, and can have the wrong sign where couplings compete.", "An element's sites are numbered as they come in the structure.", "The remaining notes are on the crystal's structure and ground state.", "Without a U, r²SCAN can turn an insulating oxide or halide with moments into a metal.", "r²SCAN can give a metal moments that are too large, or that the real one lacks, and can choose the wrong order."], "caution": "Some of these results are doubtful; see the notes after them.", "structure": {"cell": {"a": 7.204, "c": 17.191}, "sites": [["K", "6c", 0, 0, 0.3662], ["Cu", "9d", 0.5, 0, 0.5], ["Zn", "3a", 0, 0, 0], ["F", "18h", 0.1296, 0.8704, 0.1868], ["F", "18h", 0.1386, 0.8614, 0.9407]], "relaxed_in": "r²SCAN", "starting_structure": "a calculated one from the Alexandria database"}, "values": {"curie_temperature_K": null}, "ground_state": {"method": "r²SCAN", "program": "dft", "energy_above_hull_meV_per_atom": 5, "magnetic_order": "ferrimagnetic", "kind_of_order_is_decided_in_this_method": false}, "notes_on_the_results": {"notes": ["This response gave KCuF₃ over four times its measured temperature, so for a fluoride with spins on Cu none of the figures below is given as a value.", "An oxide or a halide without a gap is often a false metal, whose couplings can be far from the real crystal's.", "In this calculation it is a metal. Its spins are Cu 1.54 μB, with what they induce around them. The moment on F1 (0.14 μB) counts as induced, and not as a spin.", "The chief couplings in meV, each with the first atom's number of such neighbours and how their spins lie: Cu–Cu −16.3 (2.67 at 3.60 Å, opposed), +7.7 (1.33 at 3.60 Å, parallel), −0.5 (4 at 6.10 Å, 67% opposed), −1.4 (4 at 6.24 Å, 67% opposed), −4.3 to +1.4 (6 at 7.20 Å, parallel).", "All of one atom's couplings add up to: Cu +49.0 meV. In such a sum each counts as positive where it favours this order. The model fades them out between 7 and 14 Å, and each sum is of the faded ones, though the chief couplings are given whole. Pairs that the crystal's symmetry relates have different couplings in this order, which no Heisenberg model on a rigid lattice would give. One cause may be that the order strains the cell, so that the pairs' lengths differ from those listed by up to 0.07 Å. The couplings are therefore averaged for all but the magnons, and then add up to: Cu +8.00 meV. In the model, parallel spins lie 27 meV per spin above this order, with the structure held.", "Cooled in UppASD, the model ends in a spiral or canted state, 3.3 meV per spin below this order. That gain is 45.4% of the cooled state's energy. In that state the Cu–Cu pairs at 3.60 Å that are parallel in this order have a mean cosine of −0.50, and the Cu–Cu pairs at 3.60 Å that are opposed in this order have a mean cosine of −0.50.", "In a classical Monte Carlo (UppASD) the cooled state orders at 7.6 K, against 57 K in mean field. That state isn't the collinear order that was calculated. Couplings from small turns may not hold so far from the calculated order, so they suggest only that turning some spins would lower it. In two directions or three the order has next to no stiffness against a slow twist, since its couplings are weak there, or cancel. The Monte Carlo's figure then rests on what little holds the order together, and on the shape of the sample that was simulated, so it isn't given as a value. Whether and where the real crystal orders would also depend on quantum fluctuations and on the anisotropy, which is left out. The Curie–Weiss temperature is −175 K. In a ferrimagnet the Curie–Weiss temperature describes only the susceptibility far above the transition, and says little about the transition itself.", "The remaining notes are on the crystal's structure and ground state.", "The magnetic order is undecided, since the lowest states are too close to rank with confidence.", "In its magnetic order, a distortion strains the crystal by up to 1.1% and shifts atoms by up to 0.05 Å, which is averaged out in the structure that is given.", "The ground state's Fermi level lies about 0.4 eV above a gap of about 0.4 eV, with 1 electron between them for every 18 atoms."]}, "run_times": {"this_property": ["r²SCAN single point (18 atoms, 4×4×4 k-mesh, spin-polarised, light settings): 13 s on 16 vCPUs (Intel Xeon).", "r²SCAN single point with exchange couplings (18 atoms, 7×7×7 k-mesh, spin-polarised): 78 min on 16 vCPUs (Intel Xeon).", "UppASD, classical Heisenberg Monte Carlo temperature scan with the model's ground state and spin waves (3 spins and 203 couplings per cell, supercells of some thousands of spins): 34 s on 16 vCPUs (Intel Xeon).", "Together these used 21 vCPU-hours."]}}